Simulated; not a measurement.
{"formula": "PbSn5Br12", "space_group": "C2/m", "property": "Mössbauer parameters", "of": {"nucleus": "119Sn"}, "method": {"name": "r²SCAN+rVV10", "program": "dft", "known_error": "In our tests its isomer shifts missed 27 measured ones by 0.12 mm/s on average, and its splittings were typically a quarter off, and too large for tin(II)."}, "notes": ["The parameters are for atoms at rest. Velocities are for the γ ray of 23.87 keV. The splitting has the sign of eQVzz, for the excited level's tabulated quadrupole moment Q of −132 mb (Stone, IAEA, INDC(NDS)-0833, 2021). A site's number counts its element's sites in the structure's order.", "The isomer shift is against CaSnO₃ or SnO₂, from the density at the nucleus by a straight line that is fitted to the measured shifts of 27 sites. How well it ranks similar crystals hasn't been tested.", "Spin–orbit coupling is left out, which can move the gradients at and beside Pb and Sn. In our tests it moved some heavy elements' by next to nothing, and Bi's in Bi₂Se₃ by over half.", "The remaining notes are on the crystal's structure and ground state.", "Without spin–orbit coupling, the gap in r²SCAN+rVV10 of a halide of Tl or Pb is typically about 10% too narrow.", "With spin–orbit coupling a gap in r²SCAN+rVV10 is usually too narrow, so it needn't be nearer the real one than the gap without."], "structure": {"cell": {"a": 7.49, "b": 12.972, "c": 12.839, "beta": 101.22}, "sites": [["Pb", "2a", 0, 0, 0], ["Sn", "2d", 0, 0.5, 0.5], ["Sn", "4g", 0, 0.3333, 0], ["Sn", "4h", 0, 0.1666, 0.5], ["Br", "4i", 0.1228, 0, 0.3678], ["Br", "4i", 0.2936, 0, 0.8669], ["Br", "8j", 0.1227, 0.3332, 0.3686], ["Br", "8j", 0.2134, 0.169, 0.1331]], "relaxed_in": "r²SCAN+rVV10", "starting_structure": "a calculated one from the Alexandria database"}, "values": {"sites": {"Sn1": {"isomer_shift_mm_per_s": 4.27, "quadrupole_splitting_mm_per_s": -0.18, "Vzz_1e21_V_per_m2": 2.11, "asymmetry": 0.07, "Vzz_axis": "at 55° to its shortest bond (to Br)"}, "Sn2": {"isomer_shift_mm_per_s": 4.27, "quadrupole_splitting_mm_per_s": -0.16, "Vzz_1e21_V_per_m2": 1.89, "asymmetry": 0.0, "Vzz_axis": "at 56° to its shortest bond (to Br)"}, "Sn3": {"isomer_shift_mm_per_s": 4.27, "quadrupole_splitting_mm_per_s": -0.17, "Vzz_1e21_V_per_m2": 2.11, "asymmetry": 0.03, "Vzz_axis": "at 56° to its shortest bond (to Br)"}}, "mean_isomer_shift_mm_per_s": 4.27}, "ground_state": {"method": "r²SCAN+rVV10", "program": "dft", "energy_above_hull_meV_per_atom": 50, "magnetic_order": "none"}, "notes_on_the_results": {"notes": ["By Löwdin's projections, Sn1's valence shell holds 1.98 s and 1.43 p electrons, of which the p orbital along the axis of Vzz holds 0.45 electrons, and the two across it 0.49 each on average; Sn2's valence shell holds 1.98 s and 1.44 p electrons, of which the p orbital along the axis of Vzz holds 0.46 electrons, and the two across it 0.49 each on average; Sn3's valence shell holds 1.98 s and 1.43 p electrons, of which the p orbital along the axis of Vzz holds 0.45 electrons, and the two across it 0.49 each on average. These counts move charge from anions to cations, so they compare only between sites with like neighbours, and to about 0.03 electron. In our tests an imbalance of under 0.2 electron followed the gradient poorly. In a few test crystals an s electron was worth about +3.6 mm/s of shift, and a p electron −0.4."]}, "run_times": {"this_property": ["r²SCAN+rVV10 single point with electric field gradients (18 atoms, 63 k-points): 19 s on 16 vCPUs (Intel Xeon).", "r²SCAN+rVV10 single point (18 atoms, 63 k-points): 22 s on 16 vCPUs (Intel Xeon).", "Together these used 11 vCPU-minutes."]}}